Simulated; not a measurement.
{"formula": "MgIn2SnAs4", "space_group": "I-42m", "property": "point defect", "of": {"defect": "C on As's site"}, "method": {"name": "DD-RSH-CAM supercell at one k-point, with the atoms held where r²SCAN+rVV10 left them after a search in PBEsol, and corrected for its size", "program": "VASP 6.6.1, with our DFT code for the band gap and the permittivities, and pydefect 0.10.1 for the correction", "known_error": "Four deep acceptors' levels were 0.4 to 1.2 eV deeper than measured."}, "notes": ["Charges from +1 to −1 were calculated, in a supercell of 48 atoms whose images lie 11.3 Å apart. There, at one mean-value k-point, away from Γ, VASP relaxed ten defect structures with PBEsol, and then, with r²SCAN+rVV10, the best at each charge that the defect held. A relaxation stops, often at its first step in the second functional, once it is predicted to gain under 4 meV more in the first or 8 meV in the second, and that gain is counted. One that runs out of steps may have up to 50 meV left. The size correction (after Kumagai and Oba) uses a static permittivity of 13.5 to 13.7 by axis.", "Only the nearest neighbours are listed, so longer bonds may be left out.", "A shallow level's depth isn't the hybrid's own, since the model takes its mass and permittivity from the study in r²SCAN."], "caution": "Some of these results are doubtful; see the notes after them.", "values": {"host_band_gap_eV": 1.04, "stable_charges": [0, -1], "transition_levels": [{"charges": "0/-1", "above_valence_band_eV": 0.03, "below_conduction_band_eV": 1.01, "kind": "shallow acceptor"}]}, "structure": {"cell": {"a": 6.075, "c": 12.02}, "sites": [["Mg", "2a", 0, 0, 0], ["In", "4d", 0, 0.5, 0.25], ["Sn", "2b", 0, 0, 0.5], ["As", "8i", 0.2493, 0.2493, 0.1229]], "relaxed_in": "r²SCAN+rVV10", "starting_structure": "a calculated one, made by putting other elements into a structure from the Materials Project or the Crystallography Open Database and relaxing it with the learned potential PET-OMat"}, "ground_state": {"method": "r²SCAN+rVV10", "program": "our DFT code", "energy_above_hull_meV_per_atom": 0, "magnetic_order": "none"}, "notes_on_the_results": {"notes": ["VASP then ran DD-RSH-CAM on two of the defect's structures and on the perfect cell, with the atoms held. Those are the states that were stable in r²SCAN or might become so, and the hybrid hasn't tested any other charge. The valence-band top is the perfect cell's highest level, moved by r²SCAN's step from its k-point to the true top, and the gap of 1.0 eV is DD-RSH-CAM's by our DFT code. These values leave out spin–orbit coupling, which narrows the ground state's gap by 0.10 eV. DD-RSH-CAM's share of exact exchange falls from 100% at short range to 9% at long range, which is the inverse of the crystal's electronic permittivity, and is half way between at 0.4 Å.", "As the Fermi level rises through the gap, the defect's charge goes from 0 to −1. (0/−1) is shallow: no deeper state of its hole was found, and a hydrogen-like model with a calculated band mass of 0.39 free-electron masses binds it by roughly 0.029 eV. No positive state was found to be stable in the gap.", "Counting from the valence-band top, the study from r²SCAN+rVV10's energies, in HSE06's gap of 0.9 eV, has (0/−1) shallow, about 0.029 eV from the valence-band top by a hydrogen-like model.", "At a charge of −1, it has 1 Sn at 2.17 Å, 1 Mg at 2.18 Å and 2 In at 2.24 Å, where As had 1 Mg at 2.60 Å, 1 Sn at 2.61 Å and 2 In at 2.64 Å.", "In DD-RSH-CAM some of the charge is in a band at a charge of 0, so that state is left out.", "These further numbers aren't settled. A state at a charge of 0 isn't counted, since some of the charge is in a band. If it is counted, then by DD-RSH-CAM's own states, at 0 and −1, (0/−1) lies 0.20 eV above the valence-band top. The energy of so spread a hole depends on the cell. At its one k-point, the perfect crystal's highest filled level lies 0.14 eV below the valence-band top, and the hole gains up to 0.16 eV by exchange with itself.", "The remaining notes are on the crystal's structure and ground state.", "At its size, the gap in r²SCAN+rVV10 is typically 20 to 40% too narrow, by our tests, and can be under half the real one."]}, "run_times": {"this_property": ["Our DFT code, r²SCAN DFPT permittivity and Born charges with their ground state (8 atoms, 200 k-points, further k-points of its own for the field's response): 39 s on 16 vCPUs (AMD EPYC).", "Our DFT code, RPA@r²SCAN dielectric matrix at one q-point with its ground state (8 atoms, 4 k-points, 925 empty bands, 150 eV screening cutoff): 19 s on 16 vCPUs (AMD EPYC).", "Our DFT code, DD-RSH-CAM single point (8 atoms, 75 k-points): 44 s on 16 vCPUs (AMD EPYC).", "Our DFT code, r²SCAN single point, 2 runs (8 atoms): 7 s (75 k-points) and 7 s (200 k-points) on 4 vCPUs.", "Our DFT code, r²SCAN single point with band energies, 3 runs (8 atoms): from 8 s (5×5×5 k-mesh, bands at 3 k-points) to 20 s (5×5×5 k-mesh, bands at 70 k-points) on 4 vCPUs, summing to 36 s.", "Our DFT code, HSE06 single point (8 atoms, 75 k-points): 20 s on 16 vCPUs (AMD EPYC).", "Our DFT code, r²SCAN DFPT Γ-point phonons, permittivity and Born charges with their ground state (8 atoms, 200 k-points, further k-points of its own for the field's response): 6 s on one H100 GPU.", "pydefect, finite-size charge corrections, 10 runs: 2 to 3 s each on 4 vCPUs (AMD EPYC), summing to 21 s.", "Its runs, timed or not, include those on the perfect crystal, and the semilocal search for the defect's structures."]}}